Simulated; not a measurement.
{"formula": "ScPt7Ge2", "space_group": "I4/mmm", "property": "plasma frequency and Fermi velocity", "method": {"name": "r²SCAN", "program": "The DFT code and BoltzTraP2 26.3.1", "known_error": "In our tests on 28 metals, its plasma frequencies missed the measured ones by 13% in the median and were mostly too high, most of all in the magnets Fe and FeSn, at 1.7 and 2.6 times the measured."}, "notes": ["BoltzTraP2 interpolated the bands from 302 irreducible k-points. The sums over the Fermi surface are at 300 K, without spin–orbit coupling. The plasma frequency is Drude's, unscreened. All electrons are taken to have one mean free path λ, which isn't calculated. Correlations that make electrons heavier are left out."], "structure": {"cell": {"a": 4.015, "c": 20.166}, "sites": [["Sc", "2a", 0, 0, 0], ["Pt", "2b", 0, 0, 0.5], ["Pt", "4d", 0, 0.5, 0.25], ["Pt", "8g", 0, 0.5, 0.0992], ["Ge", "4e", 0, 0, 0.3265]], "relaxed_in": "r²SCAN", "starting_structure": "a calculated one from the Alexandria database"}, "values": {"plasma_frequency_eV": 3.98, "rms_fermi_velocity_1e5_m_per_s": 6.11, "resistivity_times_mean_free_path_1e-16_ohm_m2": 20.9, "lowest_plasma_frequency_eV": 3.31, "highest_plasma_frequency_eV": 4.28, "resistivity_times_mean_free_path_along_best_axis_1e-16_ohm_m2": 18.2, "resistivity_times_mean_free_path_along_worst_axis_1e-16_ohm_m2": 29.9}, "ground_state": {"method": "r²SCAN", "program": "dft", "energy_above_hull_meV_per_atom": 14, "magnetic_order": "none"}, "notes_on_the_results": {"notes": ["The plasma frequency is 4.28 eV in the ab plane and 3.31 along c, with a root mean square of 3.98. On their own k-mesh, these sums have 0.26 states per eV and atom at the Fermi level.", "The resistivity times λ is 18.2 × 10⁻¹⁶ Ω m² in the ab plane and 29.9 along c, with a harmonic mean of 20.9."]}, "run_times": {"this_property": ["r²SCAN single point with band energies (10 atoms, 288 k-points, bands at 60 k-points): 18 s on 4 vCPUs (AMD EPYC).", "r²SCAN single point with band energies, 4 runs (10 atoms, 288 k-points): from 9 s (bands at 157 k-points) to 22 s (bands at 320 k-points) on 16 vCPUs (AMD EPYC), summing to 63 s.", "BoltzTraP2, band interpolation and Boltzmann transport, 3 runs (10 atoms, 7 bands): from 7 s (60 irreducible k-points) to 8 s (302 irreducible k-points) on 4 vCPUs (AMD EPYC), summing to 22 s.", "Together these used 19 vCPU-minutes."]}}